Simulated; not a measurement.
{"formula": "HgFeCl2", "space_group": "C2/m", "property": "magnetic ground state among collinear orders", "method": {"name": "r²SCAN+U+rVV10 (U = 2.5 eV on Fe)", "program": "dft", "known_error": "On oxides and halides with a U in our tests, it told rightly whether a magnet has a net moment or is an antiferromagnet in 158 of 184, missed measured ordered moments by 0.3 μB on average, and gave an order to 10 of 11 that really have none. Its competing phases and elements may have used any of our builds. Put on one zero, their energies agreed within 0.13 meV per atom in nine of ten, but about one magnetic run in fifty ended in another state."}, "notes": ["The moments are spins alone, and a site's is that within a sphere whose radius is about 0.4 of its atom's shortest bond.", "The values with spin–orbit coupling rest on a further run, with no atom moved and the spins started along c. All the others leave it out.", "In our tests on five chlorides and bromides, the gap in r²SCAN with a U was up to 1.5 eV too narrow."], "caution": "Some of these results are doubtful; see the notes after them.", "structure": {"cell": {"a": 6.204, "b": 3.506, "c": 9.25, "beta": 102.73}, "sites": [["Hg", "2a", 0, 0, 0], ["Fe", "2d", 0, 0.5, 0.5], ["Cl", "4i", 0.2165, 0, 0.6551]], "relaxed_in": "r²SCAN+U+rVV10 (U = 2.5 eV on Fe)", "starting_structure": "a calculated one from the Alexandria database"}, "values": {"magnetic_order": "antiferromagnetic", "kind_of_order_is_decided_in_this_method": false, "net_moment_μB_per_formula_unit": 0.0, "site_moments_μB": {"Fe": [3.61, -3.61], "Cl": [0.1, -0.1]}, "with_spin_orbit": {"sizes_of_spin_moments_μB": {"Fe": 3.61}}, "without_it_on_the_same_k_points": {"sizes_of_spin_moments_μB": {"Fe": 3.61}}, "list_of_orders": [{"order": "the ground state's order (spins opposed in none of the Fe–Fe pairs at 3.51 Å, none at 3.56 Å, none at 6.20 Å and all at 9.25 Å)", "energy_meV_per_magnetic_atom": -0.3}, {"order": "spins opposed in none of the Fe–Fe pairs at 3.51 Å, none at 3.56 Å, none at 6.20 Å and half at 9.25 Å", "energy_meV_per_magnetic_atom": -0.2}, {"order": "parallel spins", "energy_meV_per_magnetic_atom": 0}, {"order": "spins opposed in all of the Fe–Fe pairs at 3.51 Å, half at 3.56 Å, none at 6.20 Å and none at 9.25 Å", "energy_meV_per_magnetic_atom": 1.7}]}, "ground_state": {"method": "r²SCAN+U+rVV10", "program": "dft", "energy_above_hull_meV_per_atom": 60}, "notes_on_the_results": {"notes": ["By their coarse meshes of k-points, the list's energies can be several meV off.", "The crystal's structure is within 0.1 Å of space group R-3m.", "The magnetic order is undecided, since the lowest states are too close to rank with confidence. One of them has a net moment of 4.0 μB per formula unit, and the values are for another. Spins are parallel out to 7.13 Å, and opposed in all of the Fe–Fe pairs at 9.25 Å and in none at 9.30 Å. The spins form alternating (001) layers, 9.0 Å apart.", "This is the lowest state found from 15 collinear starts. The list's distances and energies, per Fe, are from rougher runs with fewer k-points, on the structure relaxed from parallel spins. With the two compared states relaxed and with the full k-points, this state lies 0.3 meV per Fe below parallel spins. In the rougher runs, an opposed order at +1.7 meV per Fe has a gap in r²SCAN+U+rVV10 that is 0.50 eV wider than parallel spins'. The list leaves out further states, from +2.2 up.", "The electrons with a U may settle in several states, and this is the lowest that a search found in this cell."]}}